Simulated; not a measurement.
{"material": "amorphous Ge₂₀Sb₁₂Se₆₈", "nominal_atomic_percent": {"Ge": 20.0, "Sb": 12.0, "Se": 68.0}, "how_its_cells_were_made": "A learned potential (a NEP) cooled 6 melts of about 100 atoms (starting temperature 1200 K) at 0.7 K/ps, under 0.3 GPa, and another, PET-MAD, annealed them. VASP, in r²SCAN+rVV10 without spin, then relaxed each glass's atoms and volume at 0 K. The melts were cooled under a load, which was chosen to bring six trial glasses near their measured densities. So fast a quench leaves more disorder than a real glass has, and the composition may really crystallise or unmix.", "cell": "Number 3 of 6. One cell's values scatter about the glass's.", "atoms_in_the_cell": {"Ge": 20, "Sb": 12, "Se": 68}, "structure": {"method": "A learned potential's quench, last relaxed in r²SCAN+rVV10 by our DFT code.", "cubic_cell_side_angstrom": 14.529, "positions_angstrom": {"Ge": [[0.35, 12.1, 3.5], [10.76, 9.35, 12.95], [3.24, 13.67, 5.3], [11.32, 1.54, 1.06], [5.95, 4.54, 1.84], [11.08, 13.18, 8.07], [2.97, 8.43, 9.54], [11.31, 6.22, 2.75], [13.28, 6.78, 12.29], [9.14, 0.52, 5.45], [2.34, 12.67, 11.79], [4.69, 2.41, 3.45], [12.11, 6.04, 9.43], [5.67, 1.12, 6.93], [4.21, 7.23, 3.11], [13.79, 8.43, 3.71], [4.73, 5.54, 11.39], [2.38, 2.54, 6.07], [6.32, 8.76, 10.89], [13.15, 13.8, 1.74]], "Sb": [[8.66, 8.88, 0.98], [9.16, 10.46, 9.32], [13.99, 2.66, 8.37], [3.57, 1.92, 11.19], [9.93, 6.83, 6.13], [14.1, 11.81, 10.07], [11.4, 1.48, 12.01], [5.94, 10.42, 2.94], [3.61, 8.68, 5.93], [7.58, 0.66, 10.74], [6.62, 7.25, 7.35], [14.48, 5.34, 1.31]], "Se": [[8.38, 13.86, 12.83], [12.85, 5.13, 4.27], [10.05, 10.88, 0.06], [2.83, 6.49, 4.93], [13.64, 1.26, 0.51], [2.65, 12.75, 3.24], [8.03, 5.41, 1.05], [7.91, 1.65, 7.22], [10.58, 13.55, 12.18], [8.85, 13.06, 8.92], [3.3, 10.58, 12.55], [4.39, 3.09, 7.25], [0.61, 7.84, 1.88], [13.64, 6.94, 5.55], [3.4, 4.1, 12.72], [11.24, 0.47, 6.5], [5.97, 4.23, 4.21], [0.85, 4.16, 6.72], [6.3, 7.65, 3.98], [14.28, 11.76, 1.24], [13.0, 8.75, 13.54], [2.38, 2.68, 3.69], [11.28, 10.15, 10.81], [5.59, 13.01, 2.03], [7.47, 10.66, 11.56], [1.75, 9.19, 11.5], [11.46, 11.01, 7.46], [0.05, 12.68, 12.48], [3.87, 14.28, 12.68], [0.97, 1.57, 11.5], [10.92, 7.74, 8.34], [11.42, 2.46, 3.26], [4.49, 12.17, 6.63], [1.6, 8.73, 7.62], [2.0, 12.62, 9.46], [7.62, 7.14, 9.75], [5.39, 2.28, 1.21], [9.02, 5.75, 3.24], [6.27, 9.76, 0.49], [3.53, 6.1, 9.38], [8.1, 5.16, 6.9], [4.03, 5.85, 1.19], [6.39, 2.45, 12.36], [5.33, 0.34, 4.65], [11.52, 8.58, 3.01], [13.65, 14.02, 4.05], [8.37, 8.9, 6.24], [3.4, 9.52, 3.0], [5.03, 13.77, 8.3], [8.36, 12.88, 4.75], [1.71, 0.32, 6.66], [12.81, 14.04, 9.48], [0.29, 3.64, 10.59], [10.82, 13.77, 1.44], [9.17, 2.35, 3.9], [9.22, 7.58, 13.34], [4.88, 9.78, 9.24], [14.2, 6.96, 10.07], [11.3, 5.59, 11.63], [14.53, 10.3, 4.99], [7.9, 13.14, 2.43], [0.52, 5.59, 13.32], [9.98, 2.53, 13.96], [6.75, 4.32, 10.89], [11.97, 5.38, 0.67], [5.2, 7.54, 12.62], [11.9, 4.17, 8.0], [9.64, 2.14, 10.24]]}}, "density": {"method": "The volume that VASP's r²SCAN+rVV10 gave after the learned potential's quench.", "known_error": "It was about 4% under the measured density in 32 chalcogenide glasses and films.", "g_per_cm3": 4.48}, "thermal_conductivity": {"method": "Calculated by the harmonic theory of Allen and Feldman, in r²SCAN+rVV10 without spin, by our plane-wave PAW DFT code. That relaxed the cell's atoms again at its volume, to 0.003 eV/Å, and found its force constants by perturbation theory, at 300 eV and Γ. They were interpolated to 4×4×4 wavevectors, with the long-ranged forces of the Born charges. A mode's diffusivity sums its couplings to the others by the heat flux, and we gave that sum's delta function a Gaussian's standard deviation of 0.38 meV, which is four spacings of the lower half of the modes. The modes have Bose–Einstein statistics, and the structure is frozen at every temperature. Anharmonicity, the long free paths of sound waves, any electrons' heat and a film's interfaces are left out.", "known_error": "It usually reads low, and it failed its check on changes. For about 35 chalcogenide glasses and films at room temperature, it gave a median of about 0.75 of the measured value, and 0.6 to 1.15 for eight in ten. Most bulk selenides read about 0.7, as did Ge₂Sb₂Te₅, the best-measured film, while one laboratory's films and two Te-rich glasses mostly read high. It followed the changes among bulk Ge–Ga–Se glasses, but among like tellurides it did worse than assuming none. Other temperatures are unchecked, and many such glasses soften or crystallise below 600 K.", "at_300_k_w_per_m_k": 0.134, "along_x_y_and_z_at_300_k_w_per_m_k": [0.154, 0.141, 0.109], "by_temperature_w_per_m_k": {"100 K": 0.122, "150 K": 0.129, "200 K": 0.132, "250 K": 0.134, "300 K": 0.134, "400 K": 0.135, "500 K": 0.136, "600 K": 0.136}}, "dielectric_response": {"method": "Perturbation theory in r²SCAN+rVV10 by our DFT code, on one shifted k-point, with the ions' part from the harmonic modes at Γ. One soft mode can dominate that part in a cell.", "known_error": "These weren't checked against measurements, and defect levels in a quenched cell's gap can inflate them. In 99 chalcogenide cells the electronic constant was a median 6% above that of a method in VASP, and the static one 9%. In this cell, the program warned that the k-points may be too few for this response.", "electronic_dielectric_constant": 7.38, "static_dielectric_constant": 11.5, "mean_born_charges_e": {"Ge": 2.4, "Sb": 2.56, "Se": -1.16}}, "run_times": ["r²SCAN+rVV10 relaxation, perturbation theory with a field and Allen–Feldman sums in our DFT code (100 atoms): 1,114 s on 16 vCPUs (AMD EPYC)."]}